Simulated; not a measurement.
{"formula": "Na3HoSi2O7", "space_group": "P6_3/m", "property": "orbital make-up of the electronic states", "method": {"name": "r²SCAN, with Löwdin's projections of the states", "program": "our DFT code", "known_error": "In our tests on 61 crystals, our DFT code and VASP agreed within 0.05 eV on a centre and 1 point on a share nine times in ten, but another choice of orbitals often changes a share by 10 to 60% of itself, and typically moves a centre by 0.1 eV, or by 0.3 for an early metal's d and 0.7 for a metal's p."}, "notes": ["Our DFT code projects the states on free atoms' orbitals, made orthogonal by Löwdin's method, and our own script averages over energy, so counts and shares are approximate.", "A shell's centre is the mean energy of the middle 80% of its filled states, over all its element's atoms, and its marks are the means around their 10% and 90% points. Its count includes its share of the bonds, so a formally empty shell has one too.", "What a shell has below the lowest energy that is counted, as in the 2s bands of N, O and F, is left out, so its count can be short.", "Energies are from the valence-band top, and states are counted down to −12 eV. A shell may have gaps between its marks, so its centre is a mean and needn't be a level. Weight in a distant band can pull a mark far out, and the centre too.", "The shares of the highest filled and the lowest empty state are means over any states that are degenerate with them. Those within 0.3 eV can differ, since a flatter band nearby can outweigh that state.", "The d shell of Ho is wide enough to take in part of the neighbours' states, so its weight in the filled states can be too high.", "The remaining notes are on the crystal's structure and ground state.", "Ho is calculated as trivalent, with its 4f electrons held in the core, so their moment and levels are left out. Its PAW file is pslibrary's, regenerated with an added f projector that was set by agreement with VASP.", "The gap in r²SCAN is usually too narrow, but the 4f levels that are left out, above all Pr's and Tb's, can really lie inside a wide gap, and make the real one narrower still."], "caution": "Some of these results are doubtful; see the notes after them.", "structure": {"cell": {"a": 9.393, "c": 13.703}, "sites": [["Na", "2b", 0, 0, 0], ["Na", "2c", "1/3", "2/3", 0.25], ["Na", "2d", "2/3", "1/3", 0.25], ["Na", "12i", 0.0144, 0.3311, 0.0878], ["Ho", "2a", 0, 0, 0.25], ["Ho", "4f", "1/3", "2/3", 0.0195], ["Si", "12i", 0.0183, 0.3457, 0.6406], ["O", "6h", 0.4174, 0.3153, 0.25], ["O", "12i", 0.0498, 0.8505, 0.1394], ["O", "12i", 0.1246, 0.6096, 0.1215], ["O", "12i", 0.1702, 0.44, 0.5645]], "relaxed_in": "r²SCAN", "starting_structure": "a measured one from the Crystallography Open Database"}, "values": {"filled_shells": {"Ho 5d": {"electrons_per_atom": 1.2, "centre_eV": -2.52, "lower_mark_eV": -4.4, "upper_mark_eV": -0.8}, "Si 3p": {"electrons_per_atom": 0.9, "centre_eV": -3.48, "lower_mark_eV": -5.2, "upper_mark_eV": -1.7}, "O 2p": {"electrons_per_atom": 5.2, "centre_eV": -1.91, "lower_mark_eV": -4.5, "upper_mark_eV": -0.3}}, "shares_within_0.3_eV_of_the_valence_band_top_percent": {"O 2p": 97, "Ho 5d": 1, "the rest": 2}, "shares_within_0.3_eV_of_the_conduction_band_bottom_percent": {"Ho 5d": 4, "O 2p": 3, "the rest": 93}, "shares_of_the_highest_filled_state_percent": {"O 2p": 98, "the rest": 2}, "shares_of_the_lowest_empty_state_percent": {"Ho 5d": 3, "O 2p": 1, "the rest": 96}}, "ground_state": {"method": "r²SCAN", "program": "our DFT code", "energy_above_hull_meV_per_atom": 11, "magnetic_order_without_4f_moments": "none"}, "notes_on_the_results": {"notes": ["The rest of the states lies in shells that aren't named, such as most elements' outer s, or in no orbital, as between the atoms. At the conduction-band bottom it is so large that the named shells are a poor description. Most metals' empty p shells aren't projected on, so their neighbours' counts and shares take in part of that weight."]}, "run_times": {"this_property": ["Our DFT code, r²SCAN single point with density of states (78 atoms, 3×3×3 k-mesh, 196-point k-mesh for the density of states): 2.3 min on 16 vCPUs (AMD EPYC)."]}}